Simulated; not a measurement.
{"formula": "TaNb2Se6", "space_group": "C2/m", "property": "magnetic ground state among collinear orders", "method": {"name": "r²SCAN+rVV10", "program": "dft", "known_error": "On metals with no moment on V to Ni or in an f shell in our tests, it told rightly whether a magnet has a net moment or is an antiferromagnet in 4 of 7, gave moments to 7 of 18 that have no magnetic order, and made weak magnets' moments several times too large. Its competing phases and elements may have used any of our builds. Put on one zero, their energies agreed within 0.13 meV per atom in nine of ten, but about one magnetic run in fifty ended in another state."}, "notes": ["The moments are spins alone, and a site's is that within a sphere whose radius is about 0.4 of its atom's shortest bond.", "The values with spin–orbit coupling rest on a further run, with no atom moved and the spins started along c. All the others leave it out."], "caution": "Some of these results are doubtful; see the notes after them.", "values": {"magnetic_order": "antiferromagnetic", "kind_of_order_is_decided_in_this_method": false, "net_moment_μB_per_formula_unit": 0.0, "site_moments_μB": {"Nb": [0.17, -0.17]}, "with_spin_orbit": {"sizes_of_spin_moments_μB": {"Nb": 0.15}}, "without_it_on_the_same_k_points": {"sizes_of_spin_moments_μB": {"Nb": 0.15}}, "list_of_orders": [{"order": "the ground state's order (spins opposed in half of the Nb–Nb pairs at 3.22 Å)", "energy_meV_per_magnetic_atom": -1.8}, {"order": "no moments", "energy_meV_per_magnetic_atom": 0}]}, "structure": {"cell": {"a": 13.887, "b": 3.491, "c": 8.776, "beta": 110.15}, "sites": [["Ta", "2a", 0, 0, 0], ["Nb", "4i", 0.3242, 0, 0.6495], ["Se", "4i", 0.027, 0, 0.3064], ["Se", "4i", 0.3144, 0, 0.3529], ["Se", "4i", 0.3582, 0, 0.9709]], "relaxed_in": "r²SCAN+rVV10", "starting_structure": "a calculated one from the Alexandria database"}, "ground_state": {"method": "r²SCAN+rVV10", "program": "dft", "energy_above_hull_meV_per_atom": 31}, "notes_on_the_results": {"notes": ["By their coarse meshes of k-points, the list's energies can be several meV off.", "The magnetic order is undecided, since the lowest states are too close to rank with confidence. The values are for one of them. Spins are opposed in half of the Nb–Nb pairs at 3.23 Å and in all at 3.49 Å. The spins form (110) layers 1.2 to 2.2 Å apart, two up and two down. Only some starts reach its moments, and DFT often gives such a metal moments that the real one lacks, so this one's may not be real.", "This is the lowest state found from 14 collinear starts. The list's distances and energies, per Nb, are from rougher runs with fewer k-points, on the structure relaxed from parallel spins. With the two compared states relaxed and with the full k-points, this state lies 2.5 meV per Nb below the state without moments."]}}